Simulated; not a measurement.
{"series": "Wet etching by NH₂OH, by its O, with 3 further water molecules: Si(OH)–NHSiH₃, with OH or NHSiH₃ on the centre", "what_changes": "the number of NHSiH₃ groups on the centre", "about": "These values are gathered from the members' own records, and the series may have further members that aren't given here. A pair of members is compared in the methods that have both. The methods disagree on it if two put it in opposite orders, each by more than any stated margin, and it's otherwise too close to tell if one is within that margin. Signs are counted likewise. A percentage is null where the mean size is within the margin. Agreement between methods doesn't show that they're right.", "quantities": [{"quantity": "the free-energy barrier at 25 °C, in kJ/mol, as the largest rise from the separate reactants, their complex or an intermediate", "methods_and_checks": ["Each cluster is a free molecule, whose name gives the bond that breaks after a dash, or as atoms 1 and 2 of its SMILES, and one step's rate isn't a film's etch rate. The functionals' values are def2-TZVPD single points by PySCF 2.15.1, in SMD water unless another continuum is named, on B3LYP-D4's structures, which a learned potential proposed, and with B3LYP-D4's vibrations. Any CCSD(T) is Psi4 1.11's DLPNO, with MP2's correction to the basis limit and ωB97M-V's solvation. The separate reactants are the cluster alone, and the etchant with its waters, each at 1 mol/L but for water, which is pure. Every method's barrier is along the path whose top is the lowest found by ωB97M-V, though it may start from a minimum beside that path, and every method's highest free energy is on that same path, which needn't be the lowest by the other methods. These calculations missed their check against measurements. ωB97M-V's barriers are 13 kJ/mol (17%) off on average for molecules in water, and order 49 of 53 clearly different pairs rightly, but its differences are about as far off as the measured ones are large. Against films' etch rates it's 27 kJ/mol (30%) off for Si, Ge and their compounds, and 44 (54%) too low for metals' oxides. It orders only 24 of 35 clear pairs of films rightly, and wrongly makes nitride faster than silica in dilute HF, and Ge slower than Si in H₂O₂."], "members": [{"member": "Si(OH)₃–NHSiH₃", "note": "Associative.", "ωB97M-V": 80.9, "PBE0-D3(BJ)": 76.3, "r²SCAN-D4": 68.7, "LC-ωPBE-D3(BJ)": 79.0, "ωB97M-V in C-PCM": 89.5}, {"member": "Si(NHSiH₃)₂(OH)–NHSiH₃", "note": "Associative.", "ωB97M-V": 65.5, "PBE0-D3(BJ)": 58.2, "r²SCAN-D4": 52.2, "LC-ωPBE-D3(BJ)": 59.4, "ωB97M-V in C-PCM": 73.7}], "agreement": {"margin": 4.0, "all methods": {"on_each_member's_sign": {"agree": 2, "disagree": 0}, "on_each_pair's_order": {"agree": 1, "disagree": 0}}, "PBE0-D3(BJ) against ωB97M-V": {"on_each_member's_sign": {"agree": 2, "disagree": 0}, "on_each_pair's_order": {"agree": 1, "disagree": 0}, "mean_difference": -5.95, "mean_absolute_difference_as_percent_of_the_mean_size": 8.1, "mean_absolute_difference_in_changes_between_members_as_percent_of_their_mean_size": 17.5}, "r²SCAN-D4 against ωB97M-V": {"on_each_member's_sign": {"agree": 2, "disagree": 0}, "on_each_pair's_order": {"agree": 1, "disagree": 0}, "mean_difference": -12.8, "mean_absolute_difference_as_percent_of_the_mean_size": 17.4, "mean_absolute_difference_in_changes_between_members_as_percent_of_their_mean_size": 7.1}, "LC-ωPBE-D3(BJ) against ωB97M-V": {"on_each_member's_sign": {"agree": 2, "disagree": 0}, "on_each_pair's_order": {"agree": 1, "disagree": 0}, "mean_difference": -4.0, "mean_absolute_difference_as_percent_of_the_mean_size": 5.5, "mean_absolute_difference_in_changes_between_members_as_percent_of_their_mean_size": 27.3}, "ωB97M-V in C-PCM against ωB97M-V": {"on_each_member's_sign": {"agree": 2, "disagree": 0}, "on_each_pair's_order": {"agree": 1, "disagree": 0}, "mean_difference": 8.4, "mean_absolute_difference_as_percent_of_the_mean_size": 11.5, "mean_absolute_difference_in_changes_between_members_as_percent_of_their_mean_size": 2.6}}}, {"quantity": "the path's highest free energy above the separate reactants at 25 °C, in kJ/mol", "methods_and_checks": ["Each cluster is a free molecule, whose name gives the bond that breaks after a dash, or as atoms 1 and 2 of its SMILES, and one step's rate isn't a film's etch rate. The functionals' values are def2-TZVPD single points by PySCF 2.15.1, in SMD water unless another continuum is named, on B3LYP-D4's structures, which a learned potential proposed, and with B3LYP-D4's vibrations. Any CCSD(T) is Psi4 1.11's DLPNO, with MP2's correction to the basis limit and ωB97M-V's solvation. The separate reactants are the cluster alone, and the etchant with its waters, each at 1 mol/L but for water, which is pure. Every method's barrier is along the path whose top is the lowest found by ωB97M-V, though it may start from a minimum beside that path, and every method's highest free energy is on that same path, which needn't be the lowest by the other methods. These calculations missed their check against measurements. ωB97M-V's barriers are 13 kJ/mol (17%) off on average for molecules in water, and order 49 of 53 clearly different pairs rightly, but its differences are about as far off as the measured ones are large. Against films' etch rates it's 27 kJ/mol (30%) off for Si, Ge and their compounds, and 44 (54%) too low for metals' oxides. It orders only 24 of 35 clear pairs of films rightly, and wrongly makes nitride faster than silica in dilute HF, and Ge slower than Si in H₂O₂."], "members": [{"member": "Si(OH)₃–NHSiH₃", "ωB97M-V": 80.9, "PBE0-D3(BJ)": 76.3, "r²SCAN-D4": 68.7, "LC-ωPBE-D3(BJ)": 79.0, "ωB97M-V in C-PCM": 89.5}, {"member": "Si(NHSiH₃)₂(OH)–NHSiH₃", "ωB97M-V": 65.5, "PBE0-D3(BJ)": 58.2, "r²SCAN-D4": 52.2, "LC-ωPBE-D3(BJ)": 59.4, "ωB97M-V in C-PCM": 73.7}], "agreement": {"margin": 4.0, "all methods": {"on_each_member's_sign": {"agree": 2, "disagree": 0}, "on_each_pair's_order": {"agree": 1, "disagree": 0}}, "PBE0-D3(BJ) against ωB97M-V": {"on_each_member's_sign": {"agree": 2, "disagree": 0}, "on_each_pair's_order": {"agree": 1, "disagree": 0}, "mean_difference": -5.95, "mean_absolute_difference_as_percent_of_the_mean_size": 8.1, "mean_absolute_difference_in_changes_between_members_as_percent_of_their_mean_size": 17.5}, "r²SCAN-D4 against ωB97M-V": {"on_each_member's_sign": {"agree": 2, "disagree": 0}, "on_each_pair's_order": {"agree": 1, "disagree": 0}, "mean_difference": -12.8, "mean_absolute_difference_as_percent_of_the_mean_size": 17.4, "mean_absolute_difference_in_changes_between_members_as_percent_of_their_mean_size": 7.1}, "LC-ωPBE-D3(BJ) against ωB97M-V": {"on_each_member's_sign": {"agree": 2, "disagree": 0}, "on_each_pair's_order": {"agree": 1, "disagree": 0}, "mean_difference": -4.0, "mean_absolute_difference_as_percent_of_the_mean_size": 5.5, "mean_absolute_difference_in_changes_between_members_as_percent_of_their_mean_size": 27.3}, "ωB97M-V in C-PCM against ωB97M-V": {"on_each_member's_sign": {"agree": 2, "disagree": 0}, "on_each_pair's_order": {"agree": 1, "disagree": 0}, "mean_difference": 8.4, "mean_absolute_difference_as_percent_of_the_mean_size": 11.5, "mean_absolute_difference_in_changes_between_members_as_percent_of_their_mean_size": 2.6}}}, {"quantity": "the free energy of the whole reaction with the neutral reagent, between separate molecules with no explicit water at 25 °C, in kJ/mol", "methods_and_checks": ["Each cluster is a free molecule, whose name gives the bond that breaks after a dash, or as atoms 1 and 2 of its SMILES, and one step's rate isn't a film's etch rate. The functionals' values are def2-TZVPD single points by PySCF 2.15.1, in SMD water unless another continuum is named, on B3LYP-D4's structures, which a learned potential proposed, and with B3LYP-D4's vibrations. Any CCSD(T) is Psi4 1.11's DLPNO, with MP2's correction to the basis limit and ωB97M-V's solvation. The separate reactants are the cluster alone, and the etchant with its waters, each at 1 mol/L but for water, which is pure.", "Against eight measured equilibria, ωB97M-V's net reactions are 28 kJ/mol (109%) too favourable for the four in which HF replaces a borate's OH, and 6 (47%) off on average for the rest."], "members": [{"member": "Si(OH)₃–NHSiH₃", "ωB97M-V": -23.4, "PBE0-D3(BJ)": -19.6, "r²SCAN-D4": -26.5, "LC-ωPBE-D3(BJ)": -17.9, "CCSD(T)": -23.5, "ωB97M-V in C-PCM": -24.6}, {"member": "Si(NHSiH₃)₂(OH)–NHSiH₃", "ωB97M-V": -25.4, "PBE0-D3(BJ)": -19.3, "r²SCAN-D4": -28.7, "LC-ωPBE-D3(BJ)": -17.0, "CCSD(T)": -25.6, "ωB97M-V in C-PCM": -26.3}], "agreement": {"margin": 4.0, "all methods": {"on_each_member's_sign": {"agree": 2, "disagree": 0}, "on_each_pair's_order": {"agree": 0, "disagree": 0, "too_close_to_tell": 1}}, "PBE0-D3(BJ) against ωB97M-V": {"on_each_member's_sign": {"agree": 2, "disagree": 0}, "on_each_pair's_order": {"agree": 0, "disagree": 0, "too_close_to_tell": 1}, "mean_difference": 4.95, "mean_absolute_difference_as_percent_of_the_mean_size": 20.3, "mean_absolute_difference_in_changes_between_members_as_percent_of_their_mean_size": null}, "r²SCAN-D4 against ωB97M-V": {"on_each_member's_sign": {"agree": 2, "disagree": 0}, "on_each_pair's_order": {"agree": 0, "disagree": 0, "too_close_to_tell": 1}, "mean_difference": -3.2, "mean_absolute_difference_as_percent_of_the_mean_size": 13.1, "mean_absolute_difference_in_changes_between_members_as_percent_of_their_mean_size": null}, "LC-ωPBE-D3(BJ) against ωB97M-V": {"on_each_member's_sign": {"agree": 2, "disagree": 0}, "on_each_pair's_order": {"agree": 0, "disagree": 0, "too_close_to_tell": 1}, "mean_difference": 6.95, "mean_absolute_difference_as_percent_of_the_mean_size": 28.5, "mean_absolute_difference_in_changes_between_members_as_percent_of_their_mean_size": null}, "CCSD(T) against ωB97M-V": {"on_each_member's_sign": {"agree": 2, "disagree": 0}, "on_each_pair's_order": {"agree": 0, "disagree": 0, "too_close_to_tell": 1}, "mean_difference": -0.15, "mean_absolute_difference_as_percent_of_the_mean_size": 0.6, "mean_absolute_difference_in_changes_between_members_as_percent_of_their_mean_size": null}, "ωB97M-V in C-PCM against ωB97M-V": {"on_each_member's_sign": {"agree": 2, "disagree": 0}, "on_each_pair's_order": {"agree": 0, "disagree": 0, "too_close_to_tell": 1}, "mean_difference": -1.05, "mean_absolute_difference_as_percent_of_the_mean_size": 4.3, "mean_absolute_difference_in_changes_between_members_as_percent_of_their_mean_size": null}}}]}